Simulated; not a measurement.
{"formula": "YNiSb", "space_group": "F-43m", "property": "relaxed structure and ground state", "method": {"name": "vdW-DF3-opt2", "program": "VASP 6.6.1", "in_general": "The crystal is relaxed with density functional theory in VASP, a plane-wave PAW code, using vdW-DF3-opt2, a nonlocal van der Waals functional, with spin. DFT starts from a learned potential's guess (PET-MAD or PET-OMat) where that lies near the starting structure, and from the starting structure too where the guess goes far. A few collinear magnetic orders are tried wherever a moment survives, and the relaxation keeps the starting symmetry unless such an order lowers it. All this is at 0 K, for perfectly ordered crystals, without zero-point energy, spin–orbit coupling or a Hubbard U. VASP gives the energies, forces and stresses, and our own optimiser moves the atoms and the cell, with the stress corrected for the finite cutoff."}, "structure": {"cell": {"a": 6.317}, "sites": [["Y", "4a", 0, 0, 0], ["Ni", "4c", 0.25, 0.25, 0.25], ["Sb", "4b", 0.5, 0.5, 0.5]], "relaxed_in": "vdW-DF3-opt2", "starting_structure": "a measured one from the Crystallography Open Database", "before_relaxation": {"space_group": "F-43m", "cell": {"a": 6.312}, "sites": [["Y", "4a", 0, 0, 0], ["Ni", "4c", 0.25, 0.25, 0.25], ["Sb", "4b", 0.5, 0.5, 0.5]]}}, "values": {"volume_Å3_per_atom": 21.01, "density_g_per_cm3": 7.1, "formation_energy_eV_per_atom": -0.938, "band_gap_eV": 0.28, "least_direct_gap_eV": 1.18, "magnetic_order": "none"}, "measured": ["Measured at an unlisted temperature: a = 6.312 Å (Proc. Rare Earth Res. Conf., 11th 2, 642, 1974; COD 1523479). The relaxed volume is 0.2% larger."], "notes_on_the_results": {"notes": ["Relaxed YNiSb: space group F-43m, 3 atoms in the primitive cell, 21.01 Å³ per atom, 7.10 g/cm³", "Neighbours: Y has 4 Ni at 2.74 Å and 6 Sb at 3.16 Å. Ni has 4 Y at 2.74 Å and 4 Sb at 2.74 Å. Sb has 4 Ni at 2.74 Å and 6 Y at 3.16 Å.", "Formation energy: −0.938 eV per atom, from hcp Y (space group P6_3/mmc), ferromagnetic fcc Ni (space group Fm-3m) and rhombohedral Sb (space group R-3m).", "Magnetism: no moments survive from a start with parallel spins.", "Band gap (vdW-DF3-opt2): 0.28 eV, indirect, from Γ to X. The least direct gap is 1.18 eV, at a point near k = (0.17, 0.06, 0). Here k is in the reciprocal axes of the conventional cell."]}, "run_times": {"this_calculation": ["VASP, vdW-DF3-opt2 single point, 5 runs (3 atoms): from 25 s (7×7×7 k-mesh) to 68 s (4×4×4 k-mesh, spin-polarised, light settings) on 16 vCPUs, summing to 3.1 min.", "The learned potential PET-OMat, finite-difference Hessian to precondition DFT's relaxation (3 atoms): 4 s on 4 vCPUs (AMD EPYC).", "VASP, vdW-DF3-opt2 relaxation (3 atoms, 5×5×5 k-mesh, 3 steps): 41 s on 16 vCPUs (AMD EPYC).", "VASP, vdW-DF3-opt2 single point with band energies (3 atoms, 7×7×7 k-mesh, bands at 99 k-points): 47 s on 16 vCPUs (AMD EPYC).", "Together these used 73 vCPU-minutes."]}}